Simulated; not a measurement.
{"formula": "Cs4SnCl6", "space_group": "R-3c", "property": "electric field gradients and quadrupole couplings", "method": {"name": "r²SCAN+rVV10", "program": "dft", "known_error": "In our tests on 74 crystals, 83 quadrupole couplings of various elements lay typically 10% from the measured ones, and within 25% four times in five, though small ones can be far off."}, "notes": ["The gradients are for atoms at rest. Vzz is the tensor's principal value of largest size. A coupling is the size of eQVzz/h, for the isotope's tabulated quadrupole moment Q (Stone, IAEA, INDC(NDS)-0833, 2021). A site's number counts its element's sites in the structure's order.", "Spin–orbit coupling is left out, which can move the gradients at and beside Sn. In our tests it moved some heavy elements' by next to nothing, and Bi's in Bi₂Se₃ by over half.", "The remaining notes are on the crystal's structure and ground state.", "The gap of a halide in r²SCAN+rVV10 is typically 25 to 35% too narrow, by our tests."], "structure": {"cell": {"a": 12.987, "c": 16.548}, "sites": [["Cs", "6a", 0, 0, 0.25], ["Cs", "18e", 0.3731, 0, 0.25], ["Sn", "6b", 0, 0, 0], ["Cl", "36f", 0.0269, 0.1908, 0.3999]], "relaxed_in": "r²SCAN+rVV10", "starting_structure": "a calculated one from the Alexandria database"}, "values": {"sites": {"Cs1": {"Vzz_1e21_V_per_m2": -10.2, "asymmetry": 0.0, "isotope": "133Cs", "quadrupole_coupling_size_MHz": 0.846, "highest_NQR_line_MHz": 0.181}, "Cs2": {"Vzz_1e21_V_per_m2": -4.05, "asymmetry": 0.15, "isotope": "133Cs", "quadrupole_coupling_size_MHz": 0.336, "highest_NQR_line_MHz": 0.072}, "Sn": {"Vzz_1e21_V_per_m2": -0.44, "asymmetry": 0.0}, "Cl": {"Vzz_1e21_V_per_m2": 5.11, "asymmetry": 0.19, "Vzz_axis": "towards a neighbouring Sn", "isotope": "35Cl", "quadrupole_coupling_size_MHz": 10.1, "highest_NQR_line_MHz": 5.08}}}, "ground_state": {"method": "r²SCAN+rVV10", "program": "dft", "energy_above_hull_meV_per_atom": 10, "magnetic_order": "none"}, "notes_on_the_results": {"notes": ["By Löwdin's projections, Cl's p orbital along the axis of Vzz holds 1.76 electrons, and the two across it 1.85 each on average. These counts move charge from anions to cations, so they compare only between sites with like neighbours, and to about 0.03 electron. In our tests an imbalance of under 0.2 electron followed the gradient poorly."]}, "run_times": {"this_property": ["r²SCAN+rVV10 single point with electric field gradients (22 atoms, 54 k-points): 13 s on 16 vCPUs (Intel Xeon).", "r²SCAN+rVV10 single point (22 atoms, 54 k-points): 23 s on 16 vCPUs (Intel Xeon).", "Together these used 9.6 vCPU-minutes."]}}